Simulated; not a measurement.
{"material": "RhGa on 4H-SiC(000-1)", "family": "contacts to silicon carbide", "design": {"semiconductor": "4H-SiC", "face": "(000-1)", "contact": "RhGa"}, "name": "RhGa on 4H-SiC(000-1)", "semiconductor": "4H-SiC", "semiconductor_face": "(000-1)", "contact": "RhGa", "contact_structure": "relaxed from COD 1540930", "contact_space_group": "Pm-3m", "spin": "none, so any magnetic order is left out", "terminating_element": null, "segregated_element": null, "method": "Periodic cells of alternating semiconductor and contact, each with two interfaces and its own orientation of the contact, which takes the strain. The learned potential PET-MAD chose each cell's endings and arrangement. Our DFT code then relaxed all but the semiconductor's middle in r²SCAN (PAW, 480 eV). A barrier joins r²SCAN's Fermi level to the bulk's HSE06 band edges through the electrostatic potential in that middle, with spin–orbit coupling in the valence edge. It is the named face's, and the interface energy is the mean of that face's and the opposite one's. The interface energy is against the bulk semiconductor and the strained contact, whose strain energy is the learned potential's, at the chemical potentials given, which are in the middle of any range that is left free, and against the pure element for any added atoms. That with no reservoir has each cell at the potentials that favour it least, of those that the two crystals allow. A relaxation has settled once its forces are under 0.12 eV/Å and the next step promises under 0.03 eV, or once they are under 0.35 eV/Å and two steps have gained under 0.03 eV.", "check_against_measurements": {"summary": "This method failed its comparison with measurements on such contacts. Against 8 published barriers of cleanly laid or reacted contacts on bare 6H-SiC, it was 0.39 eV off (root mean square), and 0.18 eV too high on average. Seven more, on oxygen-covered 3C-SiC, were 0.71 eV too low. Over all 15, the difference between two contacts was 0.51 eV off, which is worse than the 0.41 eV of predicting none, and had the right sign in only 12 of 23 pairs that differ by 0.2 eV or more. Most compounds, and interface energies, are unchecked. The calculated gaps are 0.11 to 0.14 eV under the measured ones in Hara's thesis (Kyoto University). So these values are this method's, and aren't known to be a real contact's.", "properties": {}}, "notes": ["with one cell, the barrier is that of the arrangement found, and another search could give a different one", "on this polar face the barrier is rough, as the potential's slope in the semiconductor's middle is followed in a straight line to the face", "every interface is clean and at 0 K; the search lets the outer 3 to 4 Å of each crystal mix, which for a reactive metal can take up most or all of the contact, as that may be only 11 Å thick", "the search is short and can miss the lowest arrangement, and the barriers have no image lowering or band bending", "the k-mesh is shifted to leave out the zone's centre, so states at a band's very edge aren't sampled; a negative barrier means that the Fermi level lies in the band, and its size is rough", "VASP supplied the band edges' small steps from the k-mesh to the true extrema, and the spin–orbit shift", "the search could add or remove outer atoms, so the element that meets the contact needn't be the one that usually ends this face"], "electron_barrier_eV": 1.71, "hole_barrier_eV": 1.43, "hse06_band_gap_eV": 3.14, "interface_energy_J_per_m2": 1.48, "interface_energy_with_no_reservoir_J_per_m2": 2.34, "values_are": "means over the cells", "cells_without_a_result": 0, "barrier_standard_error_eV": 0.27, "barrier_standard_error_is": "from the 0.27 eV by which such a contact's cells usually scatter", "chemical_potentials_against_the_elements_eV": {"Si": -0.36, "C": -0.36, "Rh": -0.73, "Ga": -0.73}, "cells": [{"contact_face": "(111)", "contact_strains_percent": [-4.2, -4.2], "area_angstrom2": 57.4, "formula": "C55Ga28Rh32Si64", "electron_barrier_eV": 1.71, "hole_barrier_eV": 1.43, "interface_energy_J_per_m2": 1.48, "rough_electron_barrier_at_the_opposite_face_eV": 1.69, "k_mesh": [4, 4, 1], "largest_force_eV_per_angstrom": 0.157, "relaxation_settled": true, "thickest_mixed_layer_angstrom": 0.1, "contact_atoms": 60, "contact_atoms_over_3.6_angstrom_from_the_semiconductors": 39, "structure_from_the_learned_potential": {"lattice_angstrom": [[6.152, 5.327, 0.0], [-7.689, 2.664, 0.0], [2.547, 2.861, 36.626]], "species": ["Ga", "Ga", "Ga", "Ga", "Rh", "Rh", "Rh", "Rh", "Ga", "Ga", "Ga", "Ga", "Rh", "Rh", "Rh", "Si", "Rh", "Si", "Si", "Si", "Si", "Si", "Si", "Si", "C", "C", "C", "C", "C", "C", "Si", "Si", "Si", "Si", "Si", "Si", "Si", "C", "C", "C", "C", "C", "C", "C", "Si", "Si", "Si", "Si", "Si", "Si", "Si", "C", "C", "C", "C", "C", "C", "C", "Si", "Si", "Si", "Si", "Si", "Si", "Si", "C", "C", "C", "C", "C", "C", "C", "Si", "Si", "Si", "Si", "Si", "Si", "Si", "C", "C", "C", "C", "C", "C", "C", "Si", "Si", "Si", "Si", "Si", "Si", "Si", "C", "C", "C", "C", "C", "C", "C", "Si", "Si", "Si", "Si", "Si", "Si", "Si", "C", "C", "C", "C", "C", "C", "C", "Si", "Si", "Si", "Si", "Si", "Si", "Si", "C", "C", "C", "C", "C", "C", "C", "Si", "Si", "Si", "Si", "Si", "Si", "Si", "Rh", "Rh", "Rh", "Rh", "Ga", "Ga", "Ga", "Ga", "Rh", "Rh", "Rh", "Rh", "Ga", "Ga", "Ga", "Ga", "Rh", "Rh", "Rh", "Rh", "Ga", "Ga", "Ga", "Ga", "Rh", "Rh", "Rh", "Rh", "Ga", "Ga", "Ga", "Ga", "Rh", "Rh", "Rh", "Rh", "Ga", "Ga", "Ga", "Ga", "Rh", "Rh", "Rh", "Rh"], "cartesian_positions_angstrom": [[0.518, 5.135, -15.369], [-2.581, 2.472, -15.292], [-6.368, 3.784, -15.225], [-3.307, 6.45, -15.241], [-0.267, 2.897, -14.609], [2.814, 5.566, -14.471], [-0.986, 6.903, -14.404], [-4.09, 4.238, -14.368], [-0.928, 0.688, -13.519], [2.173, 3.279, -13.316], [-4.839, 1.984, -13.338], [-1.938, 4.831, -13.096], [0.471, 4.98, -12.804], [-2.435, 2.44, -12.624], [4.327, 4.063, -12.414], [-0.094, 2.818, -12.23], [-6.284, 3.588, -11.955], [-4.332, 2.493, -10.81], [-1.814, 7.736, -10.767], [0.066, 5.197, -10.481], [3.14, 5.11, -10.451], [-3.092, 5.338, -10.396], [-1.625, 2.541, -10.314], [1.533, 2.24, -9.995], [1.608, 6.137, -9.897], [-1.476, 6.134, -9.803], [-3.124, 3.538, -9.771], [-1.528, 0.764, -9.738], [-0.013, 3.416, -9.728], [3.025, 3.402, -9.668], [1.561, 6.221, -7.966], [-1.517, 6.218, -7.92], [-6.156, 3.653, -7.885], [-3.102, 3.553, -7.872], [-1.522, 0.85, -7.866], [-0.025, 3.539, -7.849], [3.078, 3.538, -7.814], [0.02, 7.141, -7.34], [-3.069, 1.767, -7.279], [-1.551, 4.449, -7.262], [1.524, 4.454, -7.262], [4.632, 4.421, -7.241], [-0.026, 1.777, -7.203], [-4.604, 4.44, -7.188], [-0.006, 1.775, -5.332], [1.533, 4.451, -5.361], [-4.612, 4.437, -5.324], [4.622, 4.435, -5.35], [-3.077, 1.772, -5.369], [-1.54, 4.444, -5.361], [0.007, 7.117, -5.392], [-6.155, 3.55, -4.715], [3.074, 3.558, -4.717], [-3.07, 3.547, -4.716], [-1.525, 6.219, -4.732], [-1.545, 0.885, -4.716], [-0.001, 3.557, -4.719], [1.533, 6.224, -4.732], [-6.152, 3.552, -2.832], [3.076, 3.552, -2.832], [-3.076, 3.552, -2.832], [-1.538, 6.215, -2.832], [-1.538, 0.888, -2.832], [0.0, 3.552, -2.832], [1.538, 6.215, -2.832], [-4.614, 2.664, -2.209], [-3.076, 5.327, -2.209], [-1.538, 2.664, -2.209], [0.0, 5.327, -2.209], [0.0, 0.0, -2.209], [1.538, 2.664, -2.209], [3.076, 5.327, -2.209], [-4.614, 2.664, -0.315], [-3.076, 5.327, -0.315], [-1.538, 2.664, -0.315], [0.0, 5.327, -0.315], [0.0, 0.0, -0.315], [1.538, 2.664, -0.315], [3.076, 5.327, -0.315], [-6.152, 3.552, 0.315], [3.076, 3.552, 0.315], [-3.076, 3.552, 0.315], [-1.538, 6.215, 0.315], [-1.538, 0.888, 0.315], [0.0, 3.552, 0.315], [1.538, 6.215, 0.315], [-6.152, 3.552, 2.203], [3.076, 3.552, 2.203], [-3.076, 3.552, 2.203], [-1.538, 6.215, 2.203], [-1.538, 0.888, 2.203], [0.0, 3.552, 2.203], [1.538, 6.215, 2.203], [0.0, 1.776, 2.826], [1.538, 4.44, 2.826], [-4.614, 4.44, 2.826], [4.614, 4.44, 2.826], [-3.076, 1.776, 2.826], [-1.538, 4.44, 2.826], [0.0, 7.103, 2.826], [0.013, 1.784, 4.716], [1.54, 4.444, 4.729], [-4.614, 4.439, 4.718], [4.614, 4.423, 4.716], [-3.09, 1.783, 4.716], [-1.535, 4.434, 4.729], [-0.006, 7.102, 4.729], [-6.138, 3.553, 5.365], [3.071, 3.538, 5.365], [-3.085, 3.561, 5.365], [-1.535, 6.198, 5.374], [-1.538, 0.887, 5.272], [0.013, 3.562, 5.374], [1.522, 6.22, 5.374], [-1.539, 0.885, 7.114], [-3.08, 3.565, 7.267], [3.063, 3.54, 7.267], [-6.137, 3.543, 7.267], [0.012, 3.559, 7.282], [1.523, 6.218, 7.282], [-1.536, 6.197, 7.282], [-1.527, 2.645, 7.751], [6.132, 5.323, 7.752], [3.084, 5.342, 7.752], [-3.076, 5.342, 7.941], [1.522, 2.653, 7.941], [-4.6, 2.65, 7.941], [-0.001, 5.325, 8.0], [-0.162, 0.323, 9.574], [-1.739, 2.362, 9.575], [3.44, 5.31, 9.576], [1.219, 2.254, 9.816], [-3.271, 5.806, 9.816], [-4.104, 2.588, 9.816], [0.001, 5.327, 9.986], [-4.613, 4.436, 11.234], [-0.519, 3.291, 11.263], [-1.506, 6.798, 11.264], [2.028, 5.892, 11.267], [-1.537, 0.886, 12.086], [-5.486, 2.304, 12.218], [-2.332, 4.749, 12.215], [1.667, 3.593, 12.217], [-3.066, 2.63, 13.168], [0.736, 1.34, 13.171], [3.867, 4.017, 13.172], [-0.002, 5.325, 13.27], [-4.615, 4.437, 13.995], [-1.536, 7.104, 14.023], [-0.773, 3.107, 14.028], [2.305, 5.768, 14.022], [-1.542, 0.884, 14.984], [-5.382, 2.236, 14.995], [1.553, 3.539, 14.995], [-2.329, 4.878, 14.992], [0.762, 1.33, 15.858], [-3.075, 2.66, 15.852], [3.844, 3.998, 15.863], [-0.003, 5.326, 15.859], [2.299, 5.778, 16.783], [-1.538, 7.1, 16.778], [-0.773, 3.106, 16.773], [-4.617, 4.431, 16.783], [-1.539, 0.885, 17.681], [-5.39, 2.223, 17.698], [1.536, 3.547, 17.678], [-2.311, 4.881, 17.677], [-0.014, 5.313, 18.578], [3.845, 3.987, 18.568], [-3.066, 2.668, 18.586], [0.752, 1.343, 18.568], [2.301, 5.765, 19.441], [-1.543, 7.106, 19.509], [-0.768, 3.101, 19.542], [-4.622, 4.44, 19.511], [-2.32, 4.903, 20.38], [1.547, 3.537, 20.368], [-5.411, 2.234, 20.353], [-1.535, 0.859, 20.385]]}, "structure_relaxed_in_r2scan": {"lattice_angstrom": [[6.152, 5.327, 0.0], [-7.689, 2.664, 0.0], [2.506, 2.856, 36.673]], "species": ["Ga", "Ga", "Ga", "Ga", "Rh", "Rh", "Rh", "Rh", "Ga", "Ga", "Ga", "Ga", "Rh", "Rh", "Rh", "Si", "Rh", "Si", "Si", "Si", "Si", "Si", "Si", "Si", "C", "C", "C", "C", "C", "C", "Si", "Si", "Si", "Si", "Si", "Si", "Si", "C", "C", "C", "C", "C", "C", "C", "Si", "Si", "Si", "Si", "Si", "Si", "Si", "C", "C", "C", "C", "C", "C", "C", "Si", "Si", "Si", "Si", "Si", "Si", "Si", "C", "C", "C", "C", "C", "C", "C", "Si", "Si", "Si", "Si", "Si", "Si", "Si", "C", "C", "C", "C", "C", "C", "C", "Si", "Si", "Si", "Si", "Si", "Si", "Si", "C", "C", "C", "C", "C", "C", "C", "Si", "Si", "Si", "Si", "Si", "Si", "Si", "C", "C", "C", "C", "C", "C", "C", "Si", "Si", "Si", "Si", "Si", "Si", "Si", "C", "C", "C", "C", "C", "C", "C", "Si", "Si", "Si", "Si", "Si", "Si", "Si", "Rh", "Rh", "Rh", "Rh", "Ga", "Ga", "Ga", "Ga", "Rh", "Rh", "Rh", "Rh", "Ga", "Ga", "Ga", "Ga", "Rh", "Rh", "Rh", "Rh", "Ga", "Ga", "Ga", "Ga", "Rh", "Rh", "Rh", "Rh", "Ga", "Ga", "Ga", "Ga", "Rh", "Rh", "Rh", "Rh", "Ga", "Ga", "Ga", "Ga", "Rh", "Rh", "Rh", "Rh"], "cartesian_positions_angstrom": [[0.549, 5.123, -15.372], [-2.53, 2.486, -15.275], [-6.321, 3.782, -15.248], [-3.27, 6.462, -15.242], [-0.206, 2.863, -14.567], [2.846, 5.572, -14.475], [-0.943, 6.911, -14.436], [-4.055, 4.271, -14.387], [-0.913, 0.676, -13.488], [2.172, 3.275, -13.275], [-4.804, 1.994, -13.347], [-1.916, 4.836, -13.063], [0.488, 4.992, -12.806], [-2.425, 2.44, -12.632], [4.32, 4.037, -12.438], [-0.098, 2.858, -12.15], [-6.299, 3.587, -12.0], [-4.324, 2.476, -10.824], [-1.827, 7.733, -10.774], [0.062, 5.206, -10.479], [3.138, 5.075, -10.465], [-3.092, 5.342, -10.401], [-1.654, 2.52, -10.317], [1.541, 2.227, -10.016], [1.614, 6.129, -9.896], [-1.468, 6.138, -9.793], [-3.137, 3.543, -9.769], [-1.533, 0.752, -9.733], [-0.02, 3.402, -9.759], [3.018, 3.38, -9.652], [1.561, 6.21, -7.96], [-1.51, 6.217, -7.912], [-6.157, 3.649, -7.878], [-3.106, 3.552, -7.869], [-1.524, 0.848, -7.866], [-0.032, 3.528, -7.857], [3.074, 3.526, -7.806], [0.026, 7.142, -7.332], [-3.07, 1.762, -7.275], [-1.55, 4.444, -7.264], [1.516, 4.441, -7.264], [4.629, 4.418, -7.241], [-0.026, 1.775, -7.203], [-4.605, 4.432, -7.177], [-0.01, 1.774, -5.334], [1.53, 4.446, -5.361], [-4.614, 4.434, -5.318], [4.62, 4.43, -5.35], [-3.079, 1.772, -5.367], [-1.541, 4.436, -5.363], [0.008, 7.113, -5.387], [-6.159, 3.548, -4.715], [3.071, 3.555, -4.717], [-3.071, 3.546, -4.714], [-1.528, 6.211, -4.732], [-1.546, 0.881, -4.718], [-0.002, 3.554, -4.718], [1.535, 6.219, -4.732], [-6.152, 3.552, -2.832], [3.076, 3.552, -2.832], [-3.076, 3.552, -2.832], [-1.538, 6.215, -2.832], [-1.538, 0.888, -2.832], [0.0, 3.552, -2.832], [1.538, 6.215, -2.832], [-4.614, 2.664, -2.209], [-3.076, 5.327, -2.209], [-1.538, 2.664, -2.209], [0.0, 5.327, -2.209], [0.0, 0.0, -2.209], [1.538, 2.664, -2.209], [3.076, 5.327, -2.209], [-4.614, 2.664, -0.315], [-3.076, 5.327, -0.315], [-1.538, 2.664, -0.315], [0.0, 5.327, -0.315], [0.0, 0.0, -0.315], [1.538, 2.664, -0.315], [3.076, 5.327, -0.315], [-6.152, 3.552, 0.315], [3.076, 3.552, 0.315], [-3.076, 3.552, 0.315], [-1.538, 6.215, 0.315], [-1.538, 0.888, 0.315], [0.0, 3.552, 0.315], [1.538, 6.215, 0.315], [-6.152, 3.552, 2.203], [3.076, 3.552, 2.203], [-3.076, 3.552, 2.203], [-1.538, 6.215, 2.203], [-1.538, 0.888, 2.203], [0.0, 3.552, 2.203], [1.538, 6.215, 2.203], [0.0, 1.776, 2.826], [1.538, 4.44, 2.826], [-4.614, 4.44, 2.826], [4.614, 4.44, 2.826], [-3.076, 1.776, 2.826], [-1.538, 4.44, 2.826], [0.0, 7.103, 2.826], [0.015, 1.785, 4.717], [1.542, 4.446, 4.728], [-4.613, 4.441, 4.718], [4.615, 4.424, 4.717], [-3.09, 1.785, 4.717], [-1.534, 4.435, 4.728], [-0.007, 7.104, 4.728], [-6.137, 3.554, 5.365], [3.071, 3.54, 5.365], [-3.083, 3.563, 5.364], [-1.536, 6.198, 5.367], [-1.538, 0.888, 5.273], [0.016, 3.562, 5.367], [1.522, 6.224, 5.366], [-1.539, 0.888, 7.115], [-3.079, 3.564, 7.267], [3.068, 3.54, 7.267], [-6.137, 3.55, 7.266], [0.016, 3.556, 7.271], [1.527, 6.228, 7.271], [-1.544, 6.201, 7.271], [-1.521, 2.645, 7.754], [6.129, 5.324, 7.754], [3.082, 5.348, 7.756], [-3.076, 5.34, 7.946], [1.526, 2.656, 7.945], [-4.599, 2.657, 7.944], [-0.001, 5.328, 7.958], [-0.126, 0.285, 9.583], [-1.718, 2.405, 9.584], [3.386, 5.295, 9.586], [1.215, 2.246, 9.826], [-3.284, 5.815, 9.827], [-4.084, 2.593, 9.825], [-0.005, 5.332, 9.896], [-4.615, 4.439, 11.281], [-0.486, 3.383, 11.234], [-1.448, 6.727, 11.238], [1.92, 5.875, 11.234], [-1.547, 0.877, 12.043], [-5.49, 2.328, 12.231], [-2.344, 4.739, 12.229], [1.68, 3.585, 12.247], [-3.061, 2.61, 13.2], [0.715, 1.348, 13.214], [3.882, 4.028, 13.209], [-0.001, 5.326, 13.333], [-4.619, 4.436, 13.998], [-1.532, 7.107, 14.038], [-0.785, 3.11, 14.042], [2.302, 5.761, 14.028], [-1.547, 0.881, 15.026], [-5.377, 2.249, 15.03], [1.558, 3.532, 15.029], [-2.344, 4.875, 15.025], [0.76, 1.329, 15.88], [-3.08, 2.662, 15.872], [3.838, 3.994, 15.884], [-0.007, 5.325, 15.886], [2.297, 5.776, 16.812], [-1.538, 7.099, 16.797], [-0.776, 3.108, 16.795], [-4.619, 4.433, 16.826], [-1.541, 0.887, 17.718], [-5.392, 2.22, 17.728], [1.529, 3.546, 17.713], [-2.31, 4.882, 17.712], [-0.014, 5.317, 18.596], [3.845, 3.989, 18.588], [-3.073, 2.672, 18.608], [0.755, 1.337, 18.592], [2.305, 5.762, 19.501], [-1.549, 7.11, 19.562], [-0.771, 3.098, 19.579], [-4.617, 4.44, 19.564], [-2.302, 4.902, 20.409], [1.538, 3.538, 20.396], [-5.413, 2.222, 20.383], [-1.543, 0.868, 20.405]]}}], "notes_on_the_results": {"notes": ["the search could add or remove atoms at the chemical potentials given, as if from a reservoir, and the interface energy includes what that gained; had the two crystals been their only source, with pure elements left over, the same cells would give 2.34 J/m², or less if those elements reacted in turn"]}, "run_times": ["structure search with the learned potential PET-MAD (179 atoms): 933 s on 16 vCPUs (AMD EPYC).", "r²SCAN relaxation in our DFT code (179 atoms): 890 s on 16 vCPUs (Intel Xeon).", "r²SCAN single point in our DFT code (179 atoms): 990 s on 16 vCPUs (Intel Xeon)."]}